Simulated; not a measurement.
{"formula": "C6H16N6O6", "space_group": "P2_1/c", "property": "effective masses", "method": {"name": "r²SCAN+rVV10 without spin–orbit coupling or phonons, as the bare bands' conductivity masses, averaged over each edge's carriers at 300 K", "program": "The DFT code and BoltzTraP2 26.3.1"}, "notes": ["A carrier's mass is the harmonic mean over directions.", "The distance to the next band is the least at one k-point, among the states within 0.1 eV of the edge.", "A density-of-states mass gives the effective density of states at 300 K, and can lie under the conductivity mass where a band isn't parabolic.", "Values are capped at 50 mₑ. A heavier mass is only rough, and the interpolation's noise can make it far too light.", "Coordinates of k are in the reciprocal axes of the conventional cell.", "The remaining notes are on the crystal's structure and ground state.", "In a crystal of molecules, the gap in r²SCAN+rVV10 was typically 35 to 45% narrower than by G₀W₀ in our tests."], "caution": "Some of these results are doubtful; see the notes after them.", "values": {"electron_mass_mₑ": 6.5, "electron_masses_by_direction_mₑ": {"along a": 2.2, "along b": "over 50", "normal to the ab plane": "over 50"}, "electron_density_of_states_mass_mₑ": 9.2, "effective_density_of_conduction_states_at_300_K_per_cm3": 6.9e+20, "conduction_bottom_at": "zone-boundary point k = (0.5, 0, 0)", "distance_to_the_next_conduction_band_eV": 0.0, "hole_mass_mₑ": 37, "hole_masses_by_direction_mₑ": {"at 23° from [101]": 20, "at 25° from [10−1]": 35, "along b": "over 50"}, "hole_density_of_states_mass_mₑ": 20, "effective_density_of_valence_states_at_300_K_per_cm3": 2.3e+21, "valence_top_at": "zone-boundary point k = (0.5, 0, −0.5)", "distance_to_the_next_valence_band_eV": 0.0}, "structure": {"cell": {"a": 3.535, "b": 17.622, "c": 9.085, "beta": 98.59}, "sites": [["C", "4e", 0.0574, 0.0575, 0.0122], ["C", "4e", 0.1244, 0.5088, 0.61], ["C", "4e", 0.2709, 0.662, 0.0843], ["H", "4e", 0.05, 0.1901, 0.6139], ["H", "4e", 0.0975, 0.7336, 0.5037], ["H", "4e", 0.1893, 0.5695, 0.9488], ["H", "4e", 0.2766, 0.1503, 0.8608], ["H", "4e", 0.4212, 0.5518, 0.129], ["H", "4e", 0.4262, 0.1536, 0.2036], ["H", "4e", 0.4462, 0.7447, 0.2325], ["H", "4e", 0.5185, 0.1095, 0.7551], ["O", "4e", 0.135, 0.1267, 0.0272], ["O", "4e", 0.2803, 0.5192, 0.7417], ["O", "4e", 0.383, 0.1573, 0.7676], ["N", "4e", 0.1136, 0.7105, 0.9803], ["N", "4e", 0.2678, 0.5876, 0.0546], ["N", "4e", 0.4241, 0.6875, 0.217]], "relaxed_in": "r²SCAN+rVV10", "starting_structure": "a measured one from the Crystallography Open Database"}, "ground_state": {"method": "r²SCAN+rVV10", "program": "dft", "energy_above_hull_meV_per_atom": 105, "magnetic_order": "none"}, "notes_on_the_results": {"notes": ["The conduction band comes within 0.02 eV of its bottom at the zone-boundary point k = (0.5, 0.5, −0.5) too.", "Electrons, whose edge lies at the zone-boundary point k = (0.5, 0, 0): 2.20 mₑ along a, 170 along b and 330 normal to the ab plane, with a harmonic mean of 6.47. Their band comes within 0.02 eV of that edge at the zone-boundary point k = (0.5, 0.5, −0.5), where the gap counts as direct. Their density-of-states mass, with all bands and valleys, is 9.15 mₑ. At the edge's own wavevector, the next band lies 0.02 eV higher. Among the states within 0.1 eV of the edge, that vertical distance falls to zero.", "The valence band comes within 0.02 eV of its top at the zone-boundary point k = (0.5, 0.5, −0.5) too.", "Holes, whose edge lies at the zone-boundary point k = (0.5, 0, −0.5): 20.5 mₑ at 23° from [101], 35.3 at 25° from [10−1] and 270 along b, with a harmonic mean of 37.2. Their band comes within 0.02 eV of that edge at the zone-boundary point k = (0.5, 0.5, −0.5), where the gap counts as direct. Their density-of-states mass, with all bands and valleys, is 20.4 mₑ. Two bands meet at the edge, to within 5 meV.", "HSE06 puts the valence top at zone-boundary point k = (0, 0, 0.5), so the holes' masses may differ from these.", "The remaining notes are on the crystal's structure and ground state.", "Its volume ends 8% smaller and its cell's a ends 7% shorter than in the measured structure from which it began. The calculation leaves out thermal and zero-point expansion."], "on_the_method": {"known_error": "We have no test on crystals of molecules or on bands as narrow as its electrons' and holes', whose masses depend strongly on the functional, and whose real carriers often hop as small polarons."}}, "run_times": {"this_property": ["r²SCAN+rVV10 single point with band energies, 5 runs (68 atoms, 20 k-points): from 9 s (bands at 2 k-points) to 74 s (bands at 320 k-points) on 16 vCPUs, summing to 2.5 min.", "BoltzTraP2, band interpolation and Boltzmann transport (68 atoms, 8 bands, 185 irreducible k-points): 4 s on 4 vCPUs (Intel Xeon).", "Together these used 41 vCPU-minutes."]}}